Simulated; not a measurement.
{"formula": "CaIn2O4", "space_group": "Fd-3m", "property": "point defect", "of": {"defect": "interstitial In"}, "method": {"name": "r²SCAN supercell at one k-point, searched from several starting structures in PBEsol, relaxed in VASP, given its energies by single points in our DFT code, corrected for its size, and set against HSE06's band edges", "program": "VASP 6.6.1 for the supercells' structures, with our DFT code for their energies, our DFT code for the band edges and the permittivity, and pydefect 0.10.1 for the correction", "known_error": "This sort of defect wasn't checked systematically, but donors' levels deeper than 0.1 eV were 0.4 eV from measured ones on average, and anion vacancies' 0.6 eV; formation energies were 0.5 eV off for Schottky and Frenkel pairs, nearly all in halides, and a like calculation of neutral oxygen vacancies was 0.8 eV off. All those tests but the oxygen vacancies' had VASP's energies for the supercells, and not our DFT code's. The cells weren't relaxed again in our DFT code, which would usually change the energies only slightly."}, "notes": ["Charges from +3 to +1 were calculated, in a supercell of 84 atoms whose images lie 11.4 Å apart. There, at one mean-value k-point, away from Γ, VASP relaxed nine defect structures with PBEsol, and then, with r²SCAN, the best at each charge that the defect held. A relaxation stops, often at its first step in the second functional, once it is predicted to gain under 4 meV more in the first or 8 meV in the second, and that gain is counted. One that runs out of steps may have up to 50 meV left. The size correction (after Kumagai and Oba) uses a static permittivity of 9.3.", "The remaining notes are on the crystal's structure and ground state.", "The gap in r²SCAN is typically 20 to 30% too narrow, by our tests."], "caution": "Some of these results are doubtful; see the notes after them.", "structure": {"origin_choice": 2, "cell": {"a": 9.28}, "sites": [["Ca", "8a", 0.125, 0.125, 0.125], ["In", "16d", 0.5, 0.5, 0.5], ["O", "32e", 0.264, 0.264, 0.264]], "relaxed_in": "r²SCAN", "starting_structure": "a calculated one from the Materials Project"}, "values": {"host_band_gap_eV": 3.56, "stable_charges": null, "transition_levels": [{"charges": "+3/+2", "above_valence_band_eV": null, "below_conduction_band_eV": null}, {"charges": "+2/+1", "above_valence_band_eV": null, "below_conduction_band_eV": null}, {"charges": "+1/0", "above_valence_band_eV": null, "below_conduction_band_eV": null}], "formation_energy_with_fermi_level_at_valence_band_top_eV": {"+3": -5.52, "+2": null, "+1": 0.71, "0": null}, "formation_energy_with_fermi_level_in_mid_gap_eV": -0.18, "growth_for_these_energies": {"favours_the_defect": "most", "chemical_potentials_from_elements_at_0_K_eV": {"In": 0.0}, "in_equilibrium_with": ["elemental In"]}, "opposite_growth": {"chemical_potentials_from_elements_at_0_K_eV": {"In": -3.0}, "in_equilibrium_with": ["O₂ gas at 1000 K and 1 bar", "solid CaO from the Materials Project"], "adds_to_formation_energy_eV": 3.0}, "unpaired_electrons": {"+3": 0, "+2": 1, "+1": 0}}, "ground_state": {"method": "r²SCAN", "program": "our DFT code", "energy_above_hull_meV_per_atom": 16, "magnetic_order": "none"}, "notes_on_the_results": {"notes": ["Aligned by the mean electrostatic potential, HSE06's valence-band top lies 0.69 eV below r²SCAN's, and its conduction-band bottom 0.23 eV above r²SCAN's, whose gap is 2.64 eV with the supercell's settings. Unless it is said below, a deep level stays put while those edges move, so its depth changes by that edge's shift.", "The formation energies and levels are from single points in our DFT code with r²SCAN, at the same k-point, on the structures that VASP relaxed: the perfect cell's and the defect's at charges of +3, +2 and +1, and also as the trapped electron distorts it. The elements' energies are our DFT code's too, as the chemical potentials are. The structures, the spins, the orbitals that decide which states count, the band masses and the relaxation that follows a capture are VASP's. So are r²SCAN's own gap and band edges above.", "The charges' crossing (+3/+1) lies 3.11 eV above the valence-band top.", "At a charge of +3, it has 6 O at 2.10 to 2.45 Å, and one Ca atom has moved 1.6 Å away from it. At a charge of +1, it has 3 O at 2.10 to 2.43 Å, and one Ca atom has moved 1.7 Å away from it. At a charge of +2 the defect has the localised electron. 31% of its orbital is on one In, with 14% in all on two O nearby. The In's 6 bonds to O, of 2.10 to 2.45 Å, change by between −0.01 and +0.44 Å. The In moves 0.20 Å relative to those neighbours.", "The following capture's numbers are only for information, and aren't settled, since the energy of one of its two charges isn't. At a charge of +2 the defect can capture a hole from the valence-band top, which frees 2.92 eV. The atoms then move, by 3.1 amu^½ Å in mass-weighted distance, and give 1.04 eV to phonons, so the emission peaks at 1.88 eV. Of that relaxation, 0.43 eV is the correction for the cell's size, mostly for the ions' polarisation beyond it. The motion and its forces are only those within the cell. By the forces that set off that motion, the phonons' mean energy is 54 meV, and so the Huang–Rhys factor is 19. That makes the band 0.56 eV wide at half its height in the cold, and 0.63 eV at 300 K. The two states' parabolas cross 0.85 eV up, which is the classical barrier to capture without light. Any error in HSE06's gap passes into these energies.", "No run was made at a charge of 0, so a deeper state there isn't ruled out. No run was made at a negative charge, since the search stops where PBEsol shows no level of the defect's own for more electrons, so such a state isn't ruled out.", "At a charge of +2 the electron is loosely trapped. In our tests such ones came out up to 1.1 eV deeper than in HSE06, so that charge's energy and levels aren't settled.", "These numbers aren't settled, and are only for information. With the Fermi level at the valence-band top, the formation energy came out at −2.60 eV at a charge of +2. A localised carrier's energy is from an orbital of the distorted cell without it, and moves with its band edge from r²SCAN to HSE06. Counted from the valence-band top, the runs put the level (+3/+2) at 2.92 eV and the level (+2/+1) at 3.31 eV.", "O₂ is taken as no richer than at 1000 K and 1 bar, and all else is at 0 K. With the Fermi level near enough to the valence-band top its energy is below zero, so it would form until it had pushed the Fermi level back.", "The size correction reaches 1.9 eV, so the energy at a charge of +3 is less sure. Only its likeliest places were calculated, so a lower one may have been missed. Only the nearest neighbours are listed, so longer bonds may be left out. HSE06 often makes so wide a gap too narrow, by a few tenths of an eV or, in the widest, by over 2 eV, so levels may lie further from one edge or both than is given, and one just inside the true gap may be missed. The edges' error also passes into the formation energies of charged states, and of those with a shallow or localised carrier.", "At some charges this defect may be lower with a carrier that traps itself beside it, since such a trap wasn't sought at every charge. So the values that this is likeliest to change aren't given, and the others are for the structures that were found.", "The remaining notes are on the crystal's structure and ground state.", "The crystal lies 16 meV per atom above another structure of this formula, one built by analogy with a form of SrIn₂O₄, in space group Pnma."]}, "run_times": {"this_property": ["Our DFT code, r²SCAN single point, 6 runs: from 6 s (14 atoms, 4×4×4 k-mesh) to 75 s (84 atoms, 1 k-point) on 4 vCPUs (Intel Xeon), summing to 4.4 min.", "Our DFT code, HSE06 single point with band energies (14 atoms, 4×4×4 k-mesh, bands at 1 k-point): 21 s on 16 vCPUs (Intel Xeon).", "Our DFT code, r²SCAN single point with band energies, 2 runs (14 atoms, 5×5×5 k-mesh): 4 s (bands at 4 k-points) and 13 s (bands at 16 k-points) on 4 vCPUs (Intel Xeon).", "Our DFT code, r²SCAN DFPT Γ-point phonons, permittivity and Born charges with their ground state (14 atoms, 4×4×4 k-mesh, further k-points of its own for the field's response): 55 s on 4 vCPUs (Intel Xeon 6975P-C).", "pydefect, finite-size charge corrections, 16 runs: 2 to 4 s each on 4 vCPUs (AMD EPYC), summing to 45 s.", "Its runs, timed or not, include those on the perfect crystal, and any on an element, but not those behind its hull of competing phases."]}}